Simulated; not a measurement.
{"material": "amorphous As₃₈Sb₂₃Te₃₉", "family": "selector and phase-change alloys", "design": {"base": "Sb", "second": "Te", "second_percent": 39, "third": "As", "third_percent": 38, "fourth": null, "fourth_percent": 0}, "nominal_atomic_percent": {"As": 38.0, "Sb": 23.0, "Te": 39.0}, "method": "One cell of this glass, which learned potentials quenched from the melt and DFT then relaxed. One cell's values scatter about the glass's. The melts were cooled under a load, which was chosen to bring six trial glasses near their measured densities. So fast a quench leaves more disorder than a real glass has, and the composition may really crystallise or unmix. VASP then calculated the cells in r²SCAN+rVV10 at one k-point, without spin. A learned potential proposes how the ions follow a strain or a field, and directions in which it slides are pinned. That can leave one cell's modulus a fifth too high. The moduli are Voigt's averages, an upper bound. Neighbours are counted within 0.4 Å of the sum of their covalent radii but not across four-membered rings, and their means are over the atoms. The mean bond length averages each kind of bond's median. The formation energy is from the elements' crystals and molecules, with no correction. The electrons' responses are plain r²SCAN's. The spectrum is of independent electrons on a finer mesh, with the empty bands raised by HSE06's shift. Tauc's line is fitted where α is 100,000 to 400,000 per cm. The index is at 1550 nm, from that spectrum alone. The index leaves out the defects' absorption, below the Tauc gap or under 0.25 eV in r²SCAN. A nearly gapless cell's index can be a fifth from the others'.", "check_against_measurements": {"summary": "Against measurements on chalcogenide films and glasses, this method's mean error, and its root-mean-square error in a change, were: density 3% low and 4% (32 cases, and 1 with no value); Young's modulus 14% low and 20% (32 cases); index 7% high and 11% (18 cases); dielectric constant κ 4% high and 24% (8 cases, and 2 with no value); Tauc gap 22% low and 29% (27 cases). Over amorphous materials of all sorts, they were 1% high and 2% for 50 bond lengths, and 1% high and 13% for 53 coordination numbers. Between like materials the Tauc gap did no better than predicting no change. There were too few cases to judge dielectric constant κ. No formation energy or thermal conductivity was compared.", "properties": {"density": {"bar": "met", "least_change_taken_as_resolved": "10%"}, "Young's modulus": {"bar": "missed, with an error in a change of 20%, against a bar of 13% and 44% for predicting no change", "least_change_taken_as_resolved": "22%"}, "refractive index": {"bar": "missed, with an error in a change of 11%, against a bar of 3.5% and 22% for predicting no change", "least_change_taken_as_resolved": "13%"}, "mean bond length": {"bar": "missed, with an error in a change of 2.7% among films, against a bar of 2% and 22% for predicting no change", "least_change_taken_as_resolved": "4%"}, "mean coordination number": {"bar": "missed, with an error in a change of 13% (15% among films), against a bar of 10% and 69% for predicting no change", "least_change_taken_as_resolved": "17%"}}, "failed": {"Tauc gap, between like materials": "an error in a change of 29%, against a bar of 9% and 24% for predicting no change"}}, "atoms_in_the_cell": {"As": 37, "Sb": 23, "Te": 38}, "density_g_per_cm3": 5.556, "youngs_modulus_gpa": 21.177, "mean_coordination": 2.673, "mean_bond_length_angstrom": 2.713, "formation_energy_ev_per_atom": 0.066, "static_dielectric_constant": 28.639, "refractive_index": 4.627, "tauc_gap_ev": 0.783, "bulk_modulus_gpa": 17.679, "shear_modulus_gpa": 8.143, "electronic_dielectric_constant": 16.69, "hse06_gap_between_levels_at_gamma_ev": 1.054, "failures": [], "structure_from_the_learned_potential": {"cubic_cell_side_angstrom": 14.466, "positions_angstrom": {"As": [[12.239, 12.016, 10.356], [9.786, 2.545, 1.047], [7.099, 11.454, 2.941], [10.969, 4.915, 12.856], [12.191, 5.282, 1.534], [5.284, 0.125, 11.185], [9.341, 0.055, 4.051], [5.116, 10.399, 1.859], [13.93, 13.876, 4.405], [6.183, 0.711, 8.984], [7.277, 13.893, 12.41], [9.07, 13.737, 10.76], [13.11, 14.179, 11.11], [12.761, 9.403, 5.899], [13.133, 6.002, 12.348], [3.701, 7.272, 0.935], [8.234, 13.858, 8.444], [1.51, 0.505, 5.352], [4.916, 3.895, 1.4], [3.439, 5.09, 14.294], [0.345, 2.43, 6.371], [2.883, 4.187, 5.009], [4.954, 8.131, 13.434], [7.607, 1.398, 2.935], [6.081, 6.007, 12.913], [2.247, 4.725, 11.203], [5.951, 7.01, 2.076], [12.995, 11.965, 8.0], [10.243, 6.269, 0.342], [10.479, 8.666, 6.522], [0.871, 12.02, 12.19], [6.897, 5.23, 0.675], [11.931, 3.312, 0.03], [1.318, 5.059, 8.954], [0.612, 13.302, 7.744], [13.887, 6.506, 0.219], [6.639, 8.892, 0.612]], "Sb": [[9.689, 11.169, 11.369], [9.554, 10.018, 1.484], [10.561, 2.119, 5.184], [6.041, 7.019, 9.662], [10.838, 0.171, 1.84], [13.648, 10.051, 11.523], [2.553, 13.178, 9.598], [3.073, 8.694, 10.229], [5.233, 2.763, 11.843], [12.537, 8.583, 3.407], [14.32, 7.462, 6.795], [12.469, 6.325, 8.737], [13.706, 13.547, 13.661], [6.447, 9.383, 6.05], [8.925, 4.573, 10.387], [4.525, 12.187, 14.362], [13.848, 1.085, 8.498], [2.569, 2.937, 7.804], [14.462, 12.286, 2.237], [0.001, 3.639, 12.263], [2.524, 9.795, 5.921], [6.018, 1.826, 5.13], [10.874, 1.059, 11.727]], "Te": [[0.963, 4.275, 0.544], [4.573, 10.312, 7.969], [7.032, 13.629, 1.5], [1.754, 7.106, 12.187], [4.33, 8.042, 4.677], [0.649, 9.711, 9.117], [0.965, 9.783, 3.106], [9.502, 7.948, 3.487], [4.245, 14.234, 7.487], [5.484, 4.619, 4.956], [3.196, 6.722, 8.141], [5.146, 1.684, 0.066], [10.947, 5.475, 6.52], [1.72, 0.642, 13.75], [10.756, 12.206, 13.72], [9.662, 11.254, 6.135], [6.714, 11.313, 12.165], [8.063, 11.193, 8.458], [8.26, 2.524, 6.763], [2.082, 1.449, 10.347], [11.238, 8.589, 14.096], [2.557, 13.715, 1.58], [1.673, 6.022, 3.516], [9.493, 3.941, 3.25], [8.0, 2.931, 12.481], [6.226, 4.255, 9.181], [5.975, 12.544, 5.125], [13.182, 1.409, 2.899], [3.335, 12.109, 4.423], [11.034, 2.71, 9.468], [13.411, 5.63, 4.793], [8.109, 7.314, 11.827], [11.001, 8.679, 9.2], [11.616, 14.136, 7.389], [11.51, 11.328, 3.135], [2.751, 2.017, 3.488], [2.316, 10.426, 13.646], [7.622, 7.156, 7.375]]}}, "structure_relaxed_by_dft": {"cubic_cell_side_angstrom": 14.604, "positions_angstrom": {"As": [[12.358, 12.128, 10.465], [9.892, 2.639, 1.075], [7.135, 11.652, 2.926], [11.155, 4.971, 13.011], [12.289, 5.385, 1.594], [5.358, 0.105, 11.315], [9.379, 0.019, 4.0], [5.085, 10.594, 1.948], [14.069, 14.003, 4.36], [6.31, 0.727, 9.129], [7.355, 13.989, 12.589], [9.169, 13.783, 10.931], [13.273, 14.297, 11.214], [12.963, 9.569, 5.89], [13.34, 6.036, 12.558], [3.574, 7.312, 0.963], [8.392, 14.0, 8.575], [1.467, 0.556, 5.385], [4.889, 3.933, 1.43], [3.384, 5.114, 14.45], [0.278, 2.468, 6.446], [2.8, 4.255, 5.011], [4.89, 8.221, 13.627], [7.649, 1.393, 2.916], [6.067, 6.132, 13.11], [2.278, 4.712, 11.412], [5.804, 7.09, 2.172], [13.193, 11.996, 8.109], [10.356, 6.379, 0.333], [10.68, 8.803, 6.553], [0.943, 12.128, 12.307], [6.847, 5.345, 0.763], [12.063, 3.391, 0.104], [1.298, 5.034, 9.174], [0.673, 13.343, 7.763], [14.104, 6.514, 0.3], [6.551, 8.966, 0.729]], "Sb": [[9.733, 11.223, 11.56], [9.71, 10.138, 1.477], [10.581, 2.051, 5.236], [6.224, 6.986, 9.81], [10.94, 0.254, 1.82], [13.849, 10.191, 11.593], [2.632, 13.349, 9.634], [3.154, 8.67, 10.192], [5.35, 2.759, 11.967], [12.725, 8.645, 3.4], [14.536, 7.609, 6.792], [12.703, 6.454, 8.757], [13.859, 13.667, 13.768], [6.44, 9.491, 6.143], [9.132, 4.499, 10.599], [4.488, 12.275, 14.476], [13.96, 0.975, 8.472], [2.524, 2.936, 7.893], [0.057, 12.37, 2.215], [0.026, 3.658, 12.491], [2.489, 10.195, 5.886], [5.998, 1.801, 5.103], [10.981, 0.974, 11.868]], "Te": [[0.966, 4.261, 0.653], [4.575, 10.472, 8.039], [6.967, 13.868, 1.481], [1.813, 7.148, 12.278], [4.218, 8.299, 4.737], [0.693, 9.771, 9.17], [1.05, 9.903, 3.103], [9.755, 7.989, 3.38], [4.383, 14.455, 7.57], [5.418, 4.598, 5.002], [3.248, 6.566, 8.285], [5.109, 1.729, 0.08], [11.224, 5.413, 6.61], [1.648, 0.727, 13.857], [10.77, 12.409, 13.852], [9.824, 11.309, 6.184], [6.791, 11.413, 12.337], [8.099, 11.397, 8.468], [8.234, 2.493, 6.746], [2.117, 1.453, 10.38], [11.359, 8.691, 14.206], [2.594, 13.873, 1.536], [1.719, 6.087, 3.398], [9.687, 3.982, 3.323], [8.081, 2.959, 12.739], [6.459, 4.194, 9.328], [6.104, 12.691, 5.146], [13.281, 1.445, 2.948], [3.44, 12.513, 4.427], [10.865, 2.461, 9.482], [13.551, 5.778, 4.793], [8.139, 7.371, 12.036], [11.183, 8.8, 9.194], [11.806, 14.097, 7.284], [11.675, 11.451, 3.159], [2.755, 2.067, 3.522], [2.315, 10.495, 13.798], [7.67, 7.256, 7.438]]}}, "run_times": ["melt and quench on a learned NEP in LAMMPS, and an anneal on PET-MAD-S 1.6, 6 runs (98 to 102 atoms): 696 to 1,006 s each on 4 vCPUs (AMD EPYC).", "r²SCAN+rVV10 relaxation in VASP, 6 runs (98 to 102 atoms): 319 to 2,873 s each on 16 vCPUs (AMD EPYC).", "r²SCAN response to a field in VASP, 3 runs (98 to 102 atoms): 2,014 to 5,743 s each on 16 vCPUs (AMD EPYC).", "r²SCAN+rVV10 force constants in VASP, 3 runs (98 to 102 atoms): 355 to 611 s each on 16 vCPUs (AMD EPYC, Intel Xeon).", "r²SCAN+rVV10 elastic constants in VASP, 6 runs (98 to 102 atoms): 702 to 1,881 s each on 16 vCPUs (AMD EPYC).", "HSE06 levels in VASP, 4 runs (98 to 102 atoms): 142 to 252 s each on 16 vCPUs (AMD EPYC).", "r²SCAN optical spectrum in VASP, 4 runs (98 to 102 atoms): 382 to 682 s each on 16 vCPUs (AMD EPYC).", "r²SCAN response to a field in VASP, with no result: 14,195 s on 16 vCPUs (Intel Xeon)."]}